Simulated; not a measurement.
{"formula": "As2Te3", "space_group": "C2/m", "property": "barrier to an ion's migration", "of": {"ion": "Te", "charge": -2, "mechanism": "vacancy", "path": "the easiest"}, "method": {"name": "r²SCAN+rVV10 in a supercell, on paths from nudged elastic bands in the learned potential PET-MAD", "program": "The DFT code, with UPET 0.3.1 and ASE 3.30 for the paths", "known_error": "For doubly charged ions in crystals without moments we have compared only four barriers with measurements, which plain r²SCAN missed by 0.1 to 0.3 eV, three of them too low."}, "notes": ["The values leave out spin–orbit coupling.", "The remaining notes are on the crystal's structure and ground state.", "Without spin–orbit coupling, a narrow gap in r²SCAN+rVV10 of a compound of Sb, Te, Hg or Tl can be too wide as well as too narrow.", "With spin–orbit coupling a gap in r²SCAN+rVV10 is usually too narrow, so it needn't be nearer the real one than the gap without."], "values": {"barrier_eV": null}, "structure": {"cell": {"a": 14.624, "b": 4.022, "c": 9.994, "beta": 94.77}, "sites": [["As", "4i", 0.1179, 0, 0.4386], ["As", "4i", 0.295, 0, 0.8586], ["Te", "4i", 0.1284, 0, 0.9681], ["Te", "4i", 0.2787, 0, 0.336], ["Te", "4i", 0.465, 0, 0.712]], "relaxed_in": "r²SCAN+rVV10", "starting_structure": "a measured one from the Crystallography Open Database"}, "ground_state": {"method": "r²SCAN+rVV10", "program": "dft", "energy_above_hull_meV_per_atom": 0, "magnetic_order": "none"}, "notes_on_the_results": {"notes": ["No barrier is given, since with the charge of Te as a simple ion, the vacancy's supercell has no gap left, so either that isn't its charge or the supercell is too small.", "The search ran in the learned potential PET-MAD, in a supercell of 50 atoms that repeats every 10.0 Å, with the crystal's lattice held. The vacancy is made by removing Te²⁻, against a uniform background charge. Te has covalent bonds here, so a real vacancy may take a lower charge.", "As the potential relaxes it in this supercell, without DFT, the vacancy is lowest at Te2. It is 0.24 eV higher at Te1 and 0.38 eV higher at Te3. In r²SCAN+rVV10, Te3 is the lowest, and Te2 is 0.16 eV higher and Te1 is 0.84 eV higher. As DFT relaxed Te2, an atom moved 0.9 Å, so its energy may be another form's.", "Energies are counted from the vacancy's lowest form, and the potential's values, in the same supercell, are in brackets. Those come from structures that the potential relaxed and DFT didn't. The vacancy's hop calculated in r²SCAN+rVV10 is one from Te2 to Te2, of 3.99 Å, with its saddle at 0.47 eV (0.84).", "The potential's own energies, on structures that it relaxed and DFT didn't, give 0.84 eV in this supercell. Taken as they stand, DFT's give a path along b at 0.47 eV. That figure fails a check, so it may be far off, and doesn't count as a value.", "In the supercell the potential has 0.84 eV for the saddle that limits its own easiest path, and on the same structures, with no atom moved, a second potential, PET-OMat, has 0.51 eV."]}, "run_times": {"this_property": ["The learned potential PET-MAD, relaxations and nudged elastic bands for a vacancy's hops (49 atoms, at least 10 paths, minima and saddles relaxed again with 299 atoms): 9.3 min on 16 vCPUs (Intel Xeon).", "The learned potential PET-MAD, finite-difference Hessian to precondition DFT's steps, 4 runs (49 atoms): 34 to 41 s each on 4 vCPUs (AMD EPYC), summing to 2.5 min.", "r²SCAN+rVV10 single point, 7 runs (49 atoms, 3 k-points, charged cell): 36 to 46 s each on 4 vCPUs (Intel Xeon), summing to 4.8 min.", "r²SCAN+rVV10 single point, 20 runs (49 atoms, 3 k-points, charged cell): 12 to 16 s each on 16 vCPUs, summing to 4.7 min.", "Together these used 4.2 vCPU-hours."]}}